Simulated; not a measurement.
{"formula": "Y3CuGeSe7", "space_group": "P6_3", "property": "infrared spectrum", "method": {"name": "r²SCAN, from the harmonic vibrations at Γ and the Born charges", "program": "dft", "known_error": "In our tests of r²SCAN on 200 measured infrared and Raman lines of 41 crystals, half of the frequencies were within 1.6% and nine in ten within 7%, soft ones worst, but no intensity was compared with a measurement."}, "notes": ["By symmetry, the optical modes are 12E2, seen in Raman spectra alone; 11A + 11E1, seen in both Raman and infrared spectra; and 12B, seen in neither.", "Only a few kinds of bond are examined in naming a mode's motion, so it may also stretch others.", "The lines are at their harmonic, transverse frequencies. Stability away from Γ wasn't calculated. Intensities are areas, averaged over directions and for a mole of the formula as it's written. A relative one has the largest as 100, and is null where symmetry forbids the line. Brackets give the direction of the field that is absorbed. Only the main shares of the kinetic energy are given.", "The remaining notes are on the crystal's structure and ground state.", "r²SCAN puts Cu's and Ag's filled d levels too high, so such a compound's gap is typically 0.6 to 1.1 eV too narrow, and can close."], "values": {"infrared_active_lines": 22, "strongest_line_cm-1": 172, "its_intensity_km_per_mol": 1371, "total_intensity_km_per_mol": 3237, "highest_polar_longitudinal_frequency_cm-1": 303, "lines": [{"frequency_cm-1": 43, "symmetry": "A (∥ c)", "relative_intensity": 0, "raman_active": true, "kinetic_energy": "Y 52%, Se 45%"}, {"frequency_cm-1": 59, "symmetry": "B", "relative_intensity": null, "raman_active": false, "kinetic_energy": "Cu 98%", "motion": "bends CuSe₃ groups"}, {"frequency_cm-1": 67, "symmetry": "E2", "relative_intensity": null, "raman_active": true, "kinetic_energy": "Se 57%, Y 26%"}, {"frequency_cm-1": 67, "symmetry": "A (∥ c)", "relative_intensity": 2, "raman_active": true, "kinetic_energy": "Cu 71%, Se 18%"}, {"frequency_cm-1": 77, "symmetry": "E1 (⊥ c)", "relative_intensity": 0, "raman_active": true, "kinetic_energy": "Se 51%, Y 43%"}, {"frequency_cm-1": 80, "symmetry": "B", "relative_intensity": null, "raman_active": false, "kinetic_energy": "Se 52%, Y 28%, Ge 20%", "motion": "shifts GeSe₄ groups"}, {"frequency_cm-1": 80, "symmetry": "E2", "relative_intensity": null, "raman_active": true, "kinetic_energy": "Se 45%, Y 32%, Cu 22%"}, {"frequency_cm-1": 84, "symmetry": "B", "relative_intensity": null, "raman_active": false, "kinetic_energy": "Y 67%, Se 33%"}, {"frequency_cm-1": 85, "symmetry": "E1 (⊥ c)", "relative_intensity": 0, "raman_active": true, "kinetic_energy": "Se 55%, Cu 17%"}, {"frequency_cm-1": 91, "symmetry": "E2", "relative_intensity": null, "raman_active": true, "kinetic_energy": "Se 52%, Y 30%"}, {"frequency_cm-1": 96, "symmetry": "E1 (⊥ c)", "relative_intensity": 11, "raman_active": true, "kinetic_energy": "Se 53%, Y 27%"}, {"frequency_cm-1": 97, "symmetry": "E2", "relative_intensity": null, "raman_active": true, "kinetic_energy": "Se 61%, Y 35%"}, {"frequency_cm-1": 100, "symmetry": "A (∥ c)", "relative_intensity": 0, "raman_active": true, "kinetic_energy": "Se 67%"}, {"frequency_cm-1": 103, "symmetry": "E2", "relative_intensity": null, "raman_active": true, "kinetic_energy": "Y 42%, Se 39%, Ge 19%"}, {"frequency_cm-1": 107, "symmetry": "E1 (⊥ c)", "relative_intensity": 5, "raman_active": true, "kinetic_energy": "Se 57%, Y 38%"}, {"frequency_cm-1": 122, "symmetry": "B", "relative_intensity": null, "raman_active": false, "kinetic_energy": "Se 87%", "motion": "stretches Y–Se"}, {"frequency_cm-1": 128, "symmetry": "E1 (⊥ c)", "relative_intensity": 2, "raman_active": true, "kinetic_energy": "Se 82%"}, {"frequency_cm-1": 130, "symmetry": "E2", "relative_intensity": null, "raman_active": true, "kinetic_energy": "Se 80%, Y 19%", "motion": "stretches Y–Se"}, {"frequency_cm-1": 132, "symmetry": "A (∥ c)", "relative_intensity": 19, "raman_active": true, "kinetic_energy": "Se 58%, Y 34%", "motion": "stretches Y–Se"}, {"frequency_cm-1": 135, "symmetry": "B", "relative_intensity": null, "raman_active": false, "kinetic_energy": "Se 53%, Y 40%"}, {"frequency_cm-1": 137, "symmetry": "B", "relative_intensity": null, "raman_active": false, "kinetic_energy": "Se 49%, Y 46%"}, {"frequency_cm-1": 137, "symmetry": "E1 (⊥ c)", "relative_intensity": 1, "raman_active": true, "kinetic_energy": "Se 62%, Y 35%", "motion": "stretches Y–Se"}, {"frequency_cm-1": 137, "symmetry": "E2", "relative_intensity": null, "raman_active": true, "kinetic_energy": "Se 82%, Y 17%", "motion": "stretches Y–Se"}, {"frequency_cm-1": 138, "symmetry": "A (∥ c)", "relative_intensity": 22, "raman_active": true, "kinetic_energy": "Se 69%, Y 28%", "motion": "stretches Y–Se"}, {"frequency_cm-1": 149, "symmetry": "E1 (⊥ c)", "relative_intensity": 3, "raman_active": true, "kinetic_energy": "Se 61%, Y 36%", "motion": "stretches Y–Se"}, {"frequency_cm-1": 152, "symmetry": "E2", "relative_intensity": null, "raman_active": true, "kinetic_energy": "Se 56%, Y 41%", "motion": "stretches Y–Se"}, {"frequency_cm-1": 155, "symmetry": "A (∥ c)", "relative_intensity": 5, "raman_active": true, "kinetic_energy": "Se 72%, Ge 15%", "motion": "bends GeSe₄ groups"}, {"frequency_cm-1": 157, "symmetry": "B", "relative_intensity": null, "raman_active": false, "kinetic_energy": "Se 61%, Y 38%", "motion": "stretches Y–Se"}, {"frequency_cm-1": 166, "symmetry": "E2", "relative_intensity": null, "raman_active": true, "kinetic_energy": "Se 70%, Y 27%", "motion": "stretches Y–Se"}, {"frequency_cm-1": 167, "symmetry": "A (∥ c)", "relative_intensity": 2, "raman_active": true, "kinetic_energy": "Se 60%, Y 40%", "motion": "stretches Y–Se"}, {"frequency_cm-1": 170, "symmetry": "B", "relative_intensity": null, "raman_active": false, "kinetic_energy": "Se 60%, Y 35%", "motion": "stretches Y–Se"}, {"frequency_cm-1": 172, "symmetry": "E1 (⊥ c)", "relative_intensity": 100, "raman_active": true, "kinetic_energy": "Se 51%, Y 46%", "motion": "stretches Y–Se"}, {"frequency_cm-1": 180, "symmetry": "B", "relative_intensity": null, "raman_active": false, "kinetic_energy": "Se 81%, Y 16%", "motion": "stretches Y–Se"}, {"frequency_cm-1": 181, "symmetry": "A (∥ c)", "relative_intensity": 1, "raman_active": true, "kinetic_energy": "Y 60%, Se 40%", "motion": "stretches Y–Se"}, {"frequency_cm-1": 183, "symmetry": "E1 (⊥ c)", "relative_intensity": 21, "raman_active": true, "kinetic_energy": "Se 81%, Y 19%", "motion": "stretches Y–Se"}, {"frequency_cm-1": 185, "symmetry": "E2", "relative_intensity": null, "raman_active": true, "kinetic_energy": "Se 71%, Y 27%", "motion": "stretches Y–Se"}, {"frequency_cm-1": 190, "symmetry": "B", "relative_intensity": null, "raman_active": false, "kinetic_energy": "Se 89%", "motion": "stretches Cu–Se symmetrically"}, {"frequency_cm-1": 199, "symmetry": "A (∥ c)", "relative_intensity": 7, "raman_active": true, "kinetic_energy": "Se 74%, Y 25%", "motion": "stretches Cu–Se symmetrically"}, {"frequency_cm-1": 208, "symmetry": "A (∥ c)", "relative_intensity": 0, "raman_active": true, "kinetic_energy": "Se 97%", "motion": "stretches Ge–Se symmetrically"}, {"frequency_cm-1": 211, "symmetry": "B", "relative_intensity": null, "raman_active": false, "kinetic_energy": "Se 95%", "motion": "stretches Ge–Se symmetrically"}, {"frequency_cm-1": 239, "symmetry": "E2", "relative_intensity": null, "raman_active": true, "kinetic_energy": "Cu 53%, Se 44%", "motion": "stretches Cu–Se antisymmetrically"}, {"frequency_cm-1": 240, "symmetry": "E1 (⊥ c)", "relative_intensity": 1, "raman_active": true, "kinetic_energy": "Cu 53%, Se 45%", "motion": "stretches Cu–Se antisymmetrically"}, {"frequency_cm-1": 272, "symmetry": "E1 (⊥ c)", "relative_intensity": 19, "raman_active": true, "kinetic_energy": "Ge 56%, Se 44%", "motion": "stretches Ge–Se antisymmetrically"}, {"frequency_cm-1": 281, "symmetry": "E2", "relative_intensity": null, "raman_active": true, "kinetic_energy": "Ge 55%, Se 42%", "motion": "stretches Ge–Se antisymmetrically"}, {"frequency_cm-1": 295, "symmetry": "A (∥ c)", "relative_intensity": 12, "raman_active": true, "kinetic_energy": "Ge 58%, Se 42%", "motion": "stretches Ge–Se antisymmetrically"}, {"frequency_cm-1": 298, "symmetry": "B", "relative_intensity": null, "raman_active": false, "kinetic_energy": "Ge 61%, Se 38%", "motion": "stretches Ge–Se antisymmetrically"}]}, "structure": {"cell": {"a": 10.267, "c": 6.18}, "sites": [["Y", "6c", 0.1406, 0.3573, 0], ["Cu", "2a", 0, 0, 0.4282], ["Ge", "2b", "1/3", "2/3", 0.5832], ["Se", "2b", "1/3", "2/3", 0.2038], ["Se", "6c", 0.0938, 0.5724, 0.7456], ["Se", "6c", 0.1064, 0.2615, 0.4491]], "relaxed_in": "r²SCAN", "starting_structure": "a calculated one from the Materials Project"}, "ground_state": {"method": "r²SCAN", "program": "dft", "energy_above_hull_meV_per_atom": 9, "magnetic_order": "none"}, "notes_on_the_results": {"notes": ["The Born charges, as means over directions and each element's atoms, are 4.05 for Y, 0.30 for Cu, 2.68 for Ge and −2.16 for Se. A line's dipole needn't follow from the mean Born charges, since their principal values run from 3.31 to 4.94 for Y and from −2.96 to −1.55 for Se."]}, "run_times": {"this_property": ["r²SCAN DFPT Γ-point phonons, permittivity and Born charges with their ground state (24 atoms, 45 k-points, further k-points of its own for the field's response): 3.3 min on 16 vCPUs (AMD EPYC)."]}}